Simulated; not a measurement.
{"formula": "CuNi3O6", "space_group": "Cmmm", "property": "electric field gradients and quadrupole couplings", "method": {"name": "r²SCAN+U (U = 3 eV on Cu and 2.4 eV on Ni)", "program": "our DFT code", "known_error": "In our tests on 74 crystals, none a known magnet or with a U, 83 quadrupole couplings lay typically 10% from the measured ones, but small ones can be far off, and in four salts with nearly degenerate d orbitals Fe's Mössbauer splittings were mostly 1.6 to 3 times too large."}, "notes": ["The gradients are for atoms at rest. Vzz is the tensor's principal value of largest size. A coupling is the size of eQVzz/h, for the isotope's tabulated quadrupole moment Q (Stone, IAEA, INDC(NDS)-0833, 2021). A site's number counts its element's sites in the structure's order.", "The gradients are those of the magnetic state, whose order, uneven filling of the orbitals or slight distortion can give a site a gradient or an asymmetry that the structure's symmetry forbids. Where it makes a site's atoms differ, the largest is given. An NQR line leaves out the hyperfine field of that order, which would split it.", "The remaining notes are on the crystal's structure and ground state.", "r²SCAN+U can choose the wrong magnetic order, or give one to a crystal that really has none."], "caution": "Some of these results are doubtful; see the notes after them.", "structure": {"cell": {"a": 6.881, "b": 9.386, "c": 2.846}, "sites": [["Cu", "2a", 0, 0, 0], ["Ni", "2b", 0.5, 0, 0], ["Ni", "4f", 0.25, 0.25, 0.5], ["O", "4j", 0, 0.1522, 0.5], ["O", "8p", 0.1929, 0.3711, 0]], "relaxed_in": "r²SCAN+U (U = 3 eV on Cu and 2.4 eV on Ni)", "starting_structure": "a calculated one from the Open Quantum Materials Database"}, "values": {"sites": {"Cu": {"Vzz_1e21_V_per_m2": -13.5, "asymmetry": 0.28, "Vzz_axis": "along a", "isotope": "63Cu", "quadrupole_coupling_size_MHz": 71.8, "highest_NQR_line_MHz": 36.4}, "Ni1": {"Vzz_1e21_V_per_m2": -8.27, "asymmetry": 0.3, "isotope": "61Ni", "quadrupole_coupling_size_MHz": 32.4, "highest_NQR_line_MHz": 16.4}, "Ni2": {"Vzz_1e21_V_per_m2": -0.93, "asymmetry": 0.1, "isotope": "61Ni", "quadrupole_coupling_size_MHz": 3.63, "highest_NQR_line_MHz": 1.82}, "O1": {"Vzz_1e21_V_per_m2": -9.64, "asymmetry": 0.72, "isotope": "17O", "quadrupole_coupling_size_MHz": 5.97, "highest_NQR_line_MHz": 1.65}, "O2": {"Vzz_1e21_V_per_m2": -10.2, "asymmetry": 0.02, "isotope": "17O", "quadrupole_coupling_size_MHz": 6.34, "highest_NQR_line_MHz": 1.9}}}, "ground_state": {"method": "r²SCAN+U", "program": "our DFT code", "energy_above_hull_meV_per_atom": 144, "magnetic_order": "ferrimagnetic"}, "notes_on_the_results": {"notes": ["By Löwdin's projections, Cu's d orbitals hold 9.26 electrons, and dxy + dx²−y² − (dxz + dyz)/2 − dz² is −0.55, with z along the axis of Vzz. These counts move charge from anions to cations, so they compare only between sites with like neighbours, and to about 0.03 electron. A positive imbalance makes Vzz more positive, but uneven p orbitals, which aren't counted, often outweigh it.", "The gradient at Ni1 and Ni2 is less sure than the known error says. In our repeats of gradients over 0.3 × 10²¹ V/m² that passed our other checks, our DFT code's and VASP's sizes differed by over a quarter at 17 of 48 sites of Ni and 12 of 44 of Ir, against 4% of all others.", "At Ni1, Ni2, O1 and O2, a coarser mesh of k-points may change the gradient by up to a quarter, or by 0.04 × 10²¹ V/m² where it is small.", "The remaining notes are on the crystal's structure and ground state.", "The electrons with a U may settle in several states, and this is the lowest that a search found in this cell.", "The crystal comes out as a metal with its U, which suits insulators: a U favours moments, and an order of charges or orbitals that would open a gap can be missed."]}, "run_times": {"this_property": ["Our DFT code, r²SCAN+U single point with electric field gradients, 2 runs (10 atoms, spin-polarised): 80 s (2,112 k-points) and 2.3 min (4,320 k-points) on 16 vCPUs (AMD EPYC).", "Our DFT code, r²SCAN+U single point (10 atoms, 882 k-points, spin-polarised): 43 s on 16 vCPUs (AMD EPYC).", "Together these used 69 vCPU-minutes."]}}